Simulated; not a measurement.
{"formula": "FrCaBiCl6", "space_group": "P312", "property": "refractive index and optical absorption", "method": {"name": "r²SCAN+rVV10 by independent particles, moved to HSE06's gap, without excitons, local fields, phonons or spin–orbit coupling", "program": "dft", "known_error": "In our tests on 54 crystals with direct gaps over 1.2 eV, it missed the refractive index measured below the gap by 3% on average, while Abbe numbers were about a quarter too high, and absorption near the edge was often only half the measured."}, "notes": ["If p, d or f levels of Bi form a band edge, spin–orbit coupling mixes them, which can shrink the spread between polarisations.", "The onsets share the error of HSE06's gap. In our tests on 56 compounds of Tl, Pb or Bi, HSE06 without spin–orbit coupling missed the measured gap by 0.5 eV on average, and was usually too wide.", "Coordinates of k are in the reciprocal axes of the conventional cell.", "The remaining notes are on the crystal's structure and ground state.", "Nearly all the compounds of Fr from which the hull is built are copies of like elements' compounds, so a missing competing phase is likelier than usual.", "Without spin–orbit coupling, the gap in r²SCAN+rVV10 of a compound of Pb, Bi or Po can be far wider than the real one, as it is in PbTe and Bi₂Te₃.", "With spin–orbit coupling a gap in r²SCAN+rVV10 is usually too narrow, so it needn't be nearer the real one than the gap without."], "caution": "Some of these results are doubtful; see the notes after them.", "structure": {"cell": {"a": 7.124, "c": 7.623}, "sites": [["Fr", "1a", 0, 0, 0], ["Ca", "1d", "1/3", "2/3", 0.5], ["Bi", "1f", "2/3", "1/3", 0.5], ["Cl", "6l", 0.3797, 0.0011, 0.7056]], "relaxed_in": "r²SCAN+rVV10", "starting_structure": "a guess, made by putting other elements into another crystal's structure, with its cell estimated from like compounds, by learned potentials and a fit to DFT's volumes"}, "values": {"refractive_index_at_long_wavelengths": 1.73, "electronic_permittivity": 3.01, "refractive_index_at_589_nm": 1.78, "refractive_index_at_589_nm_by_polarisation": {"across c": 1.78, "along c": 1.77}, "birefringence_at_long_wavelengths": 0.008, "birefringence_at_589_nm": 0.01, "abbe_number": 25, "onset_of_direct_absorption_at_1_per_μm_eV": 5.14, "onset_above_band_gap_eV": 0.04, "onset_of_direct_absorption_at_10_per_μm_eV": 5.21, "direct_absorption_at_589_nm_per_μm": 0, "efficiency_of_an_ideal_solar_cell_0.5_μm_thick_by_direct_absorption_percent": 0.0}, "ground_state": {"method": "r²SCAN+rVV10", "program": "dft", "energy_above_hull_meV_per_atom": 41, "magnetic_order": "none"}, "notes_on_the_results": {"notes": ["Every transition is moved up by 0.57 eV, which makes the least direct gap 5.14 eV, as in HSE06. The band gap in HSE06 is 5.10 eV, and without phonons nothing is absorbed between the two.", "The transition across r²SCAN+rVV10's least direct gap, at a point near k = (0.33, 0.33, 0.28), is allowed: its Kane energy 2|p|²/m is 1.72 eV, as a mean over polarisations (2.6 across c and 0.00 along c).", "Some polarisation reaches 1 per μm at 5.14 eV, and at 5.28 eV all of them do, a spread of 0.14 eV. By axis, it is first reached at 5.14 eV across c and 5.28 eV along c.", "Up to 12 eV, the mean ε₂, smoothed by 0.1 eV, has peaks of 6.5 at 5.5 eV, 4.6 at 6.4 eV, 5.8 at 7.0 eV and 2.9 at 8.3 eV.", "Spin–orbit coupling, which is left out, narrows the least direct gap by 1.22 eV, and may move the onsets by as much."]}, "run_times": {"this_property": ["HSE06 single point with band energies (9 atoms, 3×3×3 k-mesh, bands at 6 k-points): 33 s on 16 vCPUs (Intel Xeon).", "r²SCAN+rVV10 single point with independent-particle optics, 2 runs (9 atoms, 4×4×4 k-mesh): 71 s (1 k-point for the optics, 36 empty bands) and 14 min (62 empty bands, k·p interpolation between the k-points) on 4 vCPUs (Intel Xeon).", "Together these used 69 vCPU-minutes."]}}